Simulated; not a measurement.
{"formula": "SrLa3MgAlO8", "space_group": "Amm2", "property": "piezoelectric response", "method": {"name": "r²SCAN, from the Berry phases and stresses of strained cells, the Born charges and the vibrations at Γ, at 0 K", "program": "dft", "known_error": "In our tests of r²SCAN on three crystals like wurtzite, d₃₃ was 2 to 20% from the measured one, and a soft crystal's coefficients, or those whose electrons' and atoms' parts largely cancel, can be much further off."}, "notes": ["The coefficients are the independent ones of one domain, in Voigt's notation, with x along a and y in the plane of a and b. e is for a held strain, and d for a free crystal. Both change sign in the inverted crystal.", "The remaining notes are on the crystal's structure and ground state.", "The gap in r²SCAN is typically 20 to 30% too narrow, by our tests."], "structure": {"cell": {"a": 5.396, "b": 5.415, "c": 12.601}, "sites": [["Sr", "2a", 0, 0, 0], ["La", "2a", 0, 0, 0.2799], ["La", "2b", 0.5, 0, 0.5041], ["La", "2b", 0.5, 0, 0.7825], ["Mg", "2b", 0.5, 0, 0.1374], ["Al", "2a", 0, 0, 0.6434], ["O", "2a", 0, 0, 0.4734], ["O", "2a", 0, 0, 0.8037], ["O", "2b", 0.5, 0, 0.3171], ["O", "2b", 0.5, 0, 0.968], ["O", "8f", 0.2435, 0.2397, 0.6443]], "relaxed_in": "r²SCAN", "starting_structure": "a calculated one from the Materials Project"}, "values": {"largest_longitudinal_e_C_per_m2": 0.53, "largest_longitudinal_d_pC_per_N": 2.7, "largest_shear_d_pC_per_N": 5.1, "size_of_hydrostatic_d_pC_per_N": 1.1, "largest_longitudinal_g_mV_m_per_N": 8.4, "largest_thickness_coupling_k2_percent": 0.3, "largest_shear_thickness_coupling_k2_percent": 0.7, "largest_clamped_film_e31f_C_per_m2": 0.57, "largest_harvesting_figure_GPa": 1.3, "e_C_per_m2": {"e15": 0.14, "e24": 0.46, "e31": 0.05, "e32": 0.52, "e33": -0.13}, "d_pC_per_N": {"d15": 1.5, "d24": 5.1, "d31": 0.1, "d32": 2.5, "d33": -1.5}, "elastic_constants_GPa": {"C11": 275, "C12": 79.8, "C13": 110, "C22": 265, "C23": 101, "C33": 263, "C44": 91.3, "C55": 92.2, "C66": 95.7}}, "ground_state": {"method": "r²SCAN", "program": "dft", "energy_above_hull_meV_per_atom": 5, "magnetic_order": "none"}, "notes_on_the_results": {"notes": ["The longitudinal e is largest in size along (x, y, z) = (0.00, 0.83, 0.55), at +0.53 C/m². Of that, +0.08 comes from the electrons with the atoms held, and +0.45 from the atoms' shifts, to which the vibration at 76 cm⁻¹ (73% La and 27% O, by kinetic energy) gives +0.28.", "A plate's most nearly longitudinal thickness vibration has a coupling k² of up to 0.3%, with the plate's normal along (x, y, z) = (0.00, 0.83, 0.56). Along it, the static permittivity with the cell held is 35.3, and the stiffness against stretching is 273 GPa. A shear thickness vibration's k² is up to 0.7%, with the normal along b. Its motion is along (x, y, z) = (0.00, 0.00, 1.00), with an e of 0.46 C/m² in size and a stiffness at zero field of 91.3 GPa. The static permittivity along that normal is 38.6.", "In a film that its substrate holds in the plane, the transverse coefficient e₃₁,f, which is the charge on its faces for a stretch in the plane, is up to 0.57 C/m² in size, with the film's normal along c. With that normal, e₃₁,f is +0.57 C/m² for a stretch along (x, y, z) = (0.00, 1.00, 0.00), against +0.11 for one across that. Of the +0.57, +0.09 comes from the electrons with the atoms held, and +0.48 from the atoms' shifts. The harvesting figure e₃₁,f²/ε is up to 1.3 GPa, with the normal along c, where the film's relative permittivity is 28.2.", "In size, the largest longitudinal d is 2.7 pC/N, along (x, y, z) = (0.00, 0.85, 0.53). The largest voltage coefficient g of a plate with electrodes on its faces, which is d over the free crystal's permittivity, both along its normal, is 8.4 mV m/N, along (x, y, z) = (0.00, 0.83, 0.56). The largest shear coefficient of any cut is 5.1 pC/N in size, with the field along b, and the shear in a plane that contains the field. The hydrostatic coefficient, which is the polarisation that an equal pressure on all sides gives, is 1.1 pC/N in size. For a field along the polar axis, in whichever sense gives the larger result, the least of the three principal strain coefficients is −1.5 pC/N."]}, "run_times": {"this_property": ["r²SCAN DFPT Γ-point phonons, permittivity and Born charges with their ground state (14 atoms, 75 k-points, further k-points of its own for the field's response): 3.6 min on 4 vCPUs (AMD EPYC 7R32).", "r²SCAN DFPT Γ-point phonons with their ground state (14 atoms, 200 k-points): 1.7 min on 4 vCPUs (AMD EPYC 9R45).", "r²SCAN single point with Berry-phase polarisation, 7 runs (14 atoms, 5×5×5 k-mesh): 38 to 46 s each on 4 vCPUs (Intel Xeon), summing to 4.7 min.", "Together these used 40 vCPU-minutes."]}}